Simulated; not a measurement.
{"formula": "La2Cu2SnSi", "space_group": "P-6m2", "property": "Mössbauer parameters", "of": {"nucleus": "119Sn"}, "method": {"name": "r²SCAN", "program": "dft", "known_error": "In our tests its isomer shifts missed 27 measured ones by 0.12 mm/s on average, and its splittings were typically a quarter off, and too large for tin(II)."}, "notes": ["The parameters are for atoms at rest. Velocities are for the γ ray of 23.87 keV. The splitting has the sign of eQVzz, for the excited level's tabulated quadrupole moment Q of −132 mb (Stone, IAEA, INDC(NDS)-0833, 2021).", "The isomer shift is against CaSnO₃ or SnO₂, from the density at the nucleus by a straight line that is fitted to the measured shifts of 27 sites. How well it ranks similar crystals hasn't been tested.", "Spin–orbit coupling is left out, which can move the gradients at and beside Sn. In our tests it moved some heavy elements' by next to nothing, and Bi's in Bi₂Se₃ by over half."], "values": {"sites": {"Sn": {"isomer_shift_mm_per_s": 1.71, "quadrupole_splitting_mm_per_s": 0.08, "Vzz_1e21_V_per_m2": -0.91, "asymmetry": 0, "Vzz_axis": "along c"}}}, "structure": {"cell": {"a": 4.394, "c": 8.41}, "sites": [["La", "2g", 0, 0, 0.2377], ["Cu", "1c", "1/3", "2/3", 0], ["Cu", "1f", "2/3", "1/3", 0.5], ["Sn", "1d", "1/3", "2/3", 0.5], ["Si", "1e", "2/3", "1/3", 0]], "relaxed_in": "r²SCAN", "starting_structure": "a calculated one from the Open Quantum Materials Database"}, "ground_state": {"method": "r²SCAN", "program": "dft", "energy_above_hull_meV_per_atom": 30, "magnetic_order": "none"}, "notes_on_the_results": {"notes": ["At Sn, a coarser mesh of k-points changes the quadrupole splitting by 0.01 mm/s.", "By Löwdin's projections, Sn's valence shell holds 1.39 s and 3.45 p electrons, of which the p orbital along the axis of Vzz holds 1.19 electrons, and the two across it 1.13 each on average. These counts move charge from anions to cations, so they compare only between sites with like neighbours, and to about 0.03 electron. In our tests an imbalance of under 0.2 electron followed the gradient poorly. In a few test crystals an s electron was worth about +3.6 mm/s of shift, and a p electron −0.4."]}, "run_times": {"this_property": ["r²SCAN single point with electric field gradients (6 atoms, 3,610 k-points): 17 s on 16 vCPUs (AMD EPYC).", "r²SCAN single point with electric field gradients (6 atoms, 1,800 k-points): 36 s on 4 vCPUs (AMD EPYC).", "r²SCAN single point (6 atoms, 726 k-points): 21 s on 4 vCPUs (AMD EPYC).", "Together these used 8.3 vCPU-minutes."]}}